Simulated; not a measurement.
{"formula": "CsErSnI6", "space_group": "P312", "property": "orbital make-up of the electronic states", "method": {"name": "r²SCAN+rVV10, with Löwdin's projections of the states", "program": "our DFT code", "known_error": "In our tests on 61 crystals, our DFT code and VASP agreed within 0.05 eV on a centre and 1 point on a share nine times in ten, but another choice of orbitals often changes a share by 10 to 60% of itself, and typically moves a centre by 0.1 eV, or by 0.3 for an early metal's d and 0.7 for a metal's p."}, "notes": ["Our DFT code projects the states on free atoms' orbitals, made orthogonal by Löwdin's method, and our own script averages over energy, so counts and shares are approximate.", "A shell's centre is the mean energy of the middle 80% of its filled states, over all its element's atoms, and its marks are the means around their 10% and 90% points. Its count includes its share of the bonds, so a formally empty shell has one too.", "Energies are from the valence-band top, and states are counted down to −17 eV. A shell may have gaps between its marks, so its centre is a mean and needn't be a level. Weight in a distant band can pull a mark far out, and the centre too.", "The shares of the highest filled and the lowest empty state are means over any states that are degenerate with them. Those within 0.3 eV can differ, since a flatter band nearby can outweigh that state.", "The rest of the states lies in shells that aren't named, such as most elements' outer s, or in no orbital, as between the atoms. Most metals' empty p shells aren't projected on, so their neighbours' counts and shares take in part of that weight.", "The empty d shell of Cs isn't projected on, so the other atoms' shares take in part of that weight.", "The d shell of Er is wide enough to take in part of the neighbours' states, so its weight in the filled states can be too high.", "These states are calculated without spin–orbit coupling, which would split Cs 5p, I 5p and Sn 5p.", "The remaining notes are on the crystal's structure and ground state.", "Er is calculated as trivalent, with its 4f electrons held in the core, so their moment and levels are left out. Its PAW file is pslibrary's, regenerated with an added f projector that was set by agreement with VASP.", "The gap in r²SCAN+rVV10 is usually too narrow, but the 4f levels that are left out, above all Pr's and Tb's, can really lie inside a wide gap, and make the real one narrower still.", "With spin–orbit coupling a gap in r²SCAN+rVV10 is usually too narrow, so it needn't be nearer the real one than the gap without.", "The ground state's values with spin–orbit coupling are our DFT code's without it, plus the changes that VASP finds in r²SCAN, since our DFT code can't add it with our PAW files that hold 4f electrons in the core."], "caution": "The crystal's structure or ground state is in some doubt; see the notes after the results.", "values": {"filled_shells": {"Cs 5p": {"electrons_per_atom": 6.0, "centre_eV": -7.8, "lower_mark_eV": -7.8, "upper_mark_eV": -7.8}, "Er 5d": {"electrons_per_atom": 1.8, "centre_eV": null, "lower_mark_eV": null, "upper_mark_eV": -1.3}, "Sn 5s": {"electrons_per_atom": 2.0, "centre_eV": -5.09, "lower_mark_eV": -7.5, "upper_mark_eV": -0.1}, "Sn 5p": {"electrons_per_atom": 1.6, "centre_eV": null, "lower_mark_eV": null, "upper_mark_eV": -1.6}, "I 5p": {"electrons_per_atom": 5.4, "centre_eV": -1.79, "lower_mark_eV": -3.0, "upper_mark_eV": -0.9}}, "shares_within_0.3_eV_of_the_valence_band_top_percent": {"I 5p": 73, "Sn 5s": 22, "Er 5d": 3, "the rest": 2}, "shares_within_0.3_eV_of_the_conduction_band_bottom_percent": {"Er 5d": 48, "Sn 5p": 35, "I 5p": 9, "the rest": 8}, "shares_of_the_highest_filled_state_percent": {"I 5p": 75, "Sn 5s": 22, "Er 5d": 2, "the rest": 1}, "shares_of_the_lowest_empty_state_percent": {"Sn 5p": 50, "Er 5d": 31, "I 5p": 9, "the rest": 10}}, "structure": {"cell": {"a": 8.024, "c": 7.928}, "sites": [["Cs", "1a", 0, 0, 0], ["Er", "1d", "1/3", "2/3", 0.5], ["Sn", "1f", "2/3", "1/3", 0.5], ["I", "6l", 0.0151, 0.3868, 0.275]], "relaxed_in": "r²SCAN+rVV10", "starting_structure": "a calculated one from the Alexandria database"}, "ground_state": {"method": "r²SCAN+rVV10", "program": "our DFT code", "energy_above_hull_meV_per_atom": 46, "magnetic_order_without_4f_moments": "none"}, "notes_on_the_results": {"notes": ["Part of Er 5d lies far down, among the s bands, which pull its lower mark down to −10.9 eV, and can pull its centre too, which comes out at −2.94 eV, so neither is given as a value.", "Part of Sn 5p lies far down, among the s bands, which pull its lower mark down to −11.4 eV, and can pull its centre too, which comes out at −3.57 eV, so neither is given as a value.", "The highest energy at which Cs 5p holds most of the states is −7.74 eV, and the next band begins 1.35 eV above that.", "The remaining notes are on the crystal's structure and ground state.", "The ground state's band edges weren't searched for again with spin–orbit coupling, so its gap with that may be too wide."]}, "run_times": {"this_property": ["Our DFT code, r²SCAN+rVV10 single point with density of states (9 atoms, 4×4×4 k-mesh, 448-point k-mesh for the density of states): 37 s on 16 vCPUs (Intel Xeon)."]}}